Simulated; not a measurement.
{"property": "binding energies and charge levels of a defect pair", "host": "germanium", "formula": "Ge", "space_group": "Fd-3m", "defect": "In on a site of Ge next to S on a site of Ge", "symbol": "In_Ge–S_Ge", "method": "The defects' values and the gaps are calculated by DFT, and not measured. The main ones are the hybrid HSE06's, with r²SCAN's beside them where those were obtained. The program is the DFT code, a plane-wave PAW code, at 420 eV, with one mean-value k-point in each supercell. In every functional the cell is held at r²SCAN's lattice, and the host's sites and the distances between them are r²SCAN's. At each charge r²SCAN relaxed many starts in the small cell (sites, bonds made or broken, spins and random moves), and the best of those in the main cell. HSE06 then relaxed the best few at the charges that might be stable, with further starts where a carrier might settle on one atom. In the main cell the lowest states' energies add r²SCAN's change from that k-point to a 2×2×2 mesh. Charged cells have Kumagai and Oba's correction (Phys. Rev. B 89, 195205), by our own code, with the static permittivity. Band edges are the perfect crystal's in the same functional, a hybrid's from a coarse mesh plus r²SCAN's change to a fine one, and they aren't shifted to the measured gap. As a check of the size, r²SCAN's lowest structures were relaxed again in the large cell. There is no spin–orbit coupling, dispersion term or vibrational energy. Each run's spin is collinear and fixed. Open shells with no net spin were tried only on dangling bonds in a covalent crystal, or where some moments had turned over by themselves. Holes on separate anions were mostly tried only with parallel spins, so their net spin is undecided.", "known_error": "Against 60 measured levels of pairs, most of them in Si and none a deep one in an oxide, this method's HSE06 missed by 0.09 eV on average and by at most 0.42, so close levels or spins may be in the wrong order, and 14 of the 60 came out metastable or at or beyond a band's edge. Against 18 measured binding energies HSE06 missed by 0.21 eV on average and by at most 0.74, nearly always binding too strongly. Other functionals' values weren't checked against measurements. Levels in wide-gap oxides and nitrides are probably less sure, since they move with the share of exact exchange. The large cell moved about 95% of r²SCAN's levels and bindings by 0.09 eV or less, though it tends to move a layered host's further. Searching 61 defects again, with three times the random moves, found a lower state in HSE06 for 5 of them, by 0.2 to 0.5 eV, and at 7 of 183 stable charges.", "definitions": "The two parts are nearest neighbours of their kinds of site, and an interstitial lies beside its partner or on an atom beside it. A binding energy is the separate parts' energy less the pair's, so it's positive where they attract. At a fixed charge the parts share it in the cheapest way that their counted states allow, which may leave a hole (h⁺) or an electron (e⁻) to the crystal. At a given Fermi level each has its own stable charge, and electrons come and go at that level. A neutral defect is the lowest of its neutral state and its charged ones with their carriers given to the crystal, at the band's edge or self-trapped. Each charge has the lowest sites, shape and spin that were found for it, so a level may join states on unlike sites. Levels are thermodynamic. Stable charges, structures and unlabelled values are HSE06's. A level at or just beyond an edge is of a localised state, and may lie inside the real gap, above all where HSE06's is too narrow. Another functional's values are for the same charges, from its own valence band, and may lie outside its own gap. They're left out where no such state was obtained in it, or its lowest isn't counted. A state isn't counted if a carrier has over 30% of its weight spread on the far half of the atoms, so shallow, hydrogen-like levels are missing, and such a donor or acceptor shows as charged across the gap. Nor is one in which the host breaks down at an extreme charge, by joining its anions with more holes than the parts bring or by further atoms leaving their sites, though most that have a milder charge's shape do count, as do most pairs with v_O at +2. Such states weren't searched in full. A state's energy is its cell's less the perfect cell's, with its electrons exchanged at the valence band's top and no reservoir for its atoms. Its nearest atoms are in Å from its middle. An atom's moment is the spin in its share of the cell, which can be a neighbour's dangling bond's. A small v is a vacancy.", "notes_with_values_in_HSE06_unless_they_name_another_method": ["Some of these results are doubtful; see the notes after them."], "band_gap_eV": {"HSE06": 0.75, "r2SCAN": 0.35}, "binding_energies": {"at_fixed_charge": [{"reaction": "In_Ge(-1) + S_Ge(+2) → In_Ge–S_Ge(+1)", "binding_eV": {"HSE06": 1.3, "r2SCAN": 1.27, "r2SCAN_in_the_large_cell": 1.26}}, {"reaction": "In_Ge(-1) + S_Ge(+1) → In_Ge–S_Ge(0)", "binding_eV": {"HSE06": 1.04}}, {"reaction": "In_Ge(-1) + S_Ge(0) → In_Ge–S_Ge(-1)", "binding_eV": {"HSE06": 0.78}}], "by_fermi_level_in_HSE06": [{"fermi_level": "the valence band's top", "reaction": "In_Ge(-1) + S_Ge(+2) → In_Ge–S_Ge(+1)", "binding_eV": {"HSE06": 1.3}}, {"fermi_level": "mid-gap", "reaction": "In_Ge(-1) + S_Ge(+1) → In_Ge–S_Ge(+1) + e⁻", "binding_eV": {"HSE06": 1.22}}, {"fermi_level": "the conduction band's bottom", "reaction": "In_Ge(-1) + S_Ge(0) → In_Ge–S_Ge(-1)", "binding_eV": {"HSE06": 0.78}}], "between_neutral_defects_in_HSE06": {"binding_eV": {"HSE06": 1.49}, "with_their_carriers_in_the_crystal": ["In_Ge(-1)"]}, "further_apart_in_r2SCAN": {"charge": 1, "about": "Some pairings beyond nearest neighbours, on the nearest pair's kinds of site, each relaxed once at its spin, with no search. A negative energy means that it's bound more strongly.", "pairings": [{"sites_apart_Å": 4.01, "energy_above_the_nearest_pair_eV": {"r2SCAN": 0.82}}, {"sites_apart_Å": 4.71, "energy_above_the_nearest_pair_eV": {"r2SCAN": 0.94}}, {"sites_apart_Å": 5.68, "energy_above_the_nearest_pair_eV": {"r2SCAN": 0.97}}]}}, "stable_charges_in_HSE06": [1, 0, -1], "charge_transition_levels": [{"transition": "(+1/0)", "above_valence_band_eV": {"HSE06": 0.56}, "below_conduction_band_in_HSE06_eV": 0.19}, {"transition": "(0/-1)", "above_valence_band_eV": {"HSE06": 0.72}, "below_conduction_band_in_HSE06_eV": 0.03}], "parts_alone": {"In_Ge": {"stable_charges_in_HSE06": [-1], "charge_transition_levels": []}, "S_Ge": {"stable_charges_in_HSE06": [2, 1, 0], "charge_transition_levels": [{"transition": "(+2/+1)", "above_valence_band_eV": {"HSE06": 0.29, "r2SCAN": 0.04, "r2SCAN_in_the_large_cell": 0.1}, "below_conduction_band_in_HSE06_eV": 0.46}, {"transition": "(+1/0)", "above_valence_band_eV": {"HSE06": 0.45, "r2SCAN": 0.27, "r2SCAN_in_the_large_cell": 0.4}, "below_conduction_band_in_HSE06_eV": 0.3}]}}, "states": [{"method": "HSE06, with r²SCAN's change to the finer mesh in its energy", "charge": 1, "stable_for_fermi_levels_eV": [0.0, 0.56], "net_spin_μB": 0, "structure": "One In lies on a 4-fold site of Ge, with 3 Ge at 2.57 Å and 1 S at 2.69 Å. One S lies on a 4-fold site of Ge, with 3 Ge at 2.47 Å and 1 In at 2.69 Å. Those two atoms are 2.69 Å apart.", "energy_eV": {"HSE06": 2088.062}, "of_which_Kumagai_Oba_correction_eV": 0.072, "nearest_atoms": ["In -0.78 -0.78 -0.77", "S 0.78 0.78 0.77", "Ge 2.13 2.13 -0.78", "Ge 2.13 -0.78 2.13", "Ge -0.78 2.13 2.13", "Ge 0.76 -2.23 -2.23", "Ge -2.23 0.76 -2.23", "Ge -2.23 -2.23 0.76"]}, {"method": "HSE06, with r²SCAN's change to the finer mesh in its energy", "charge": 0, "stable_for_fermi_levels_eV": [0.56, 0.72], "net_spin_μB": 1, "structure": "One S lies on a 4-fold site of Ge, with 3 Ge at 2.48 to 2.49 Å and 1 In at 2.65 Å. One In lies on a 4-fold site of Ge, with 3 Ge at 2.57 Å and 1 S at 2.65 Å. Those two atoms are 2.65 Å apart. Its largest moments, in μB, are 0.13 on Ge, 0.12 on Ge and 0.12 on Ge.", "energy_eV": {"HSE06": 2088.619}, "of_which_Kumagai_Oba_correction_eV": 0, "nearest_atoms": ["S -0.77 -0.77 0.76", "In 0.77 0.77 -0.76", "Ge -2.09 -2.09 -0.85", "Ge -2.09 0.85 2.09", "Ge 0.86 -2.10 2.10", "Ge 2.25 2.24 0.73", "Ge 2.25 -0.73 -2.24", "Ge -0.73 2.25 -2.24"]}, {"method": "HSE06, with r²SCAN's change to the finer mesh in its energy", "charge": -1, "stable_for_fermi_levels_eV": [0.72, 0.75], "net_spin_μB": 0, "structure": "One S lies between the sites, with 2 Ge at 2.32 Å and 1 In at 2.57 Å. One In lies on a 4-fold site of Ge, with 3 Ge at 2.56 to 2.58 Å and 1 S at 2.57 Å. A 4-fold site of Ge is empty, 1.08 Å from the S and 2.45 Å from the In. Those two atoms are 2.57 Å apart.", "energy_eV": {"HSE06": 2089.334}, "of_which_Kumagai_Oba_correction_eV": 0.064, "nearest_atoms": ["S -0.12 -1.01 0.13", "In 0.76 1.23 -0.77", "Ge -1.84 1.10 1.84", "Ge -2.08 -1.79 -0.86", "Ge 0.86 -1.79 2.08", "Ge 2.21 2.68 0.78", "Ge -0.78 2.68 -2.21", "Ge 2.26 -0.26 -2.26", "Ge 2.28 -3.14 0.61", "Ge -0.61 -3.13 -2.28"]}], "search": {"charges_tried": [-3, -2, -1, 0, 1, 2, 3], "r2SCAN_relaxations_in_the_small_cell": 358, "r2SCAN_relaxations_in_the_main_cell": 19, "HSE06_relaxations": 4}, "host_crystal": {"lattice": "relaxed in r²SCAN", "primitive_cell_Å": ["0.0000 2.8377 -2.8377", "-2.8373 -2.8377 0.0000", "0.0000 2.8377 2.8377"], "atoms_Å": ["Ge -2.1280 0.7094 -2.1283", "Ge -0.7093 2.1283 2.1283"], "static_permittivity_in_r2SCAN_xx_yy_zz": [17.6, 17.6, 17.6], "supercells": {"small": {"atoms": 64, "nearest_image_Å": 11.3}, "main": {"atoms": 216, "nearest_image_Å": 17.0, "matrix": [[3, 6, 3], [3, 0, 3], [3, 0, -3]], "k_point": [0.23, -0.23, -0.25]}, "large": {"atoms": 440, "nearest_image_Å": 23.7}}}, "notes_on_the_results": {"notes_with_values_in_HSE06_unless_they_name_another_method": ["In_Ge–S_Ge(-1) has a state whose carrier is too diffuse for this cell (32% of it is on the far half of the atoms), which isn't counted. As the cell gives it, it would be stable by up to 0.06 eV, so a level near that band may be missing."]}, "run_times": ["search of many r²SCAN relaxations, four at a time, in the small cell, 11 runs (64 atoms): 621 to 2,403 s each on 16 vCPUs (AMD EPYC).", "r²SCAN relaxation, in the main cell: 79 s on 32 vCPUs (AMD EPYC).", "r²SCAN relaxation, in the main cell, 22 runs: 6 to 14 s each on one H100.", "HSE06 band edges, in the primitive cell (2 atoms): 10 s on 32 vCPUs (AMD EPYC).", "r²SCAN band edges, in the primitive cell, 2 runs (2 atoms): 6 to 20 s each on 32 vCPUs (AMD EPYC).", "HSE06 relaxation, in the main cell, 5 runs: 16 to 42 s each on one H100.", "r²SCAN single point, in the main cell on 2×2×2 k-points: 239 s on 32 vCPUs (AMD EPYC).", "r²SCAN single point, in the main cell on 2×2×2 k-points, 14 runs: 10 to 20 s each on one H100.", "r²SCAN single point, in the main cell, 4 runs: 5 to 7 s each on one H100.", "r²SCAN relaxation, in the large cell, 4 runs: 14 to 41 s each on one H100."]}